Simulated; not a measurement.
{"formula": "Sc3RuAl3Ge2", "space_group": "P-62m", "property": "orbital make-up of the electronic states", "method": {"name": "r²SCAN, with Löwdin's projections of the states", "program": "our DFT code", "known_error": "In our tests on 61 crystals, our DFT code and VASP agreed within 0.05 eV on a centre and 1 point on a share nine times in ten, but another choice of orbitals often changes a share by 10 to 60% of itself, and typically moves a centre by 0.1 eV, or by 0.3 for an early metal's d and 0.7 for a metal's p."}, "notes": ["Our DFT code projects the states on free atoms' orbitals, made orthogonal by Löwdin's method, and our own script averages over energy, so counts and shares are approximate.", "A shell's centre is the mean energy of the middle 80% of its filled states, over all its element's atoms, and its marks are the means around their 10% and 90% points. Its count includes its share of the bonds, so a formally empty shell has one too.", "Energies are from the Fermi level, and states are counted down to −12 eV, or −17 for Sc 3d, Al 3p, Ge 4s and Ge 4p. A shell may have gaps between its marks, so its centre is a mean and needn't be a level. Weight in a distant band can pull a mark far out, and the centre too.", "Densities of states are of both spins, and are converged to about 5%, except beside narrow peaks and in dips. Those at the Fermi level are averaged over about 0.1 eV, so beside a steep edge they take in its tail.", "The rest of the states lies in shells that aren't named, such as most elements' outer s, or in no orbital, as between the atoms. Most metals' empty p shells aren't projected on, so their neighbours' counts and shares take in part of that weight.", "The d shell of Sc is wide enough to take in part of the neighbours' states, so its weight in the filled states and at the Fermi level can be too high."], "values": {"filled_shells": {"Sc 3d": {"electrons_per_atom": 1.8, "centre_eV": -2.15, "lower_mark_eV": -5.9, "upper_mark_eV": -0.5}, "Ru 4d": {"electrons_per_atom": 7.6, "centre_eV": -2.22, "lower_mark_eV": -4.1, "upper_mark_eV": -1.0}, "Al 3p": {"electrons_per_atom": 2.2, "centre_eV": -3.56, "lower_mark_eV": -8.6, "upper_mark_eV": -0.7}, "Ge 4s": {"electrons_per_atom": 1.3, "centre_eV": -9.22, "lower_mark_eV": -10.6, "upper_mark_eV": -4.5}, "Ge 4p": {"electrons_per_atom": 3.3, "centre_eV": -3.16, "lower_mark_eV": -6.0, "upper_mark_eV": -1.3}}, "states_at_the_fermi_level_per_eV_per_atom": 0.23, "mean_states_per_eV_per_atom_in_ranges_from_the_fermi_level": {"−1.5 to 0 eV": 0.47, "−0.3 to 0 eV": 0.22, "0 to 0.3 eV": 0.21, "0 to 1.5 eV": 0.51}, "shares_at_the_fermi_level_percent": {"Sc 3d": 58, "Al 3p": 15, "Ru 4d": 9, "Ge 4p": 7, "the rest": 10}, "states_at_the_fermi_level_per_eV_per_atom_of_its_element": {"Sc 3d": 0.4, "Ru 4d": 0.19, "Al 3p": 0.1, "Ge 4s": 0.004, "Ge 4p": 0.077}}, "structure": {"cell": {"a": 6.659, "c": 4.081}, "sites": [["Sc", "3f", 0.4187, 0, 0], ["Ru", "1a", 0, 0, 0], ["Al", "3g", 0.7659, 0, 0.5], ["Ge", "2d", "1/3", "2/3", 0.5]], "relaxed_in": "r²SCAN", "starting_structure": "a calculated one from the Alexandria database"}, "ground_state": {"method": "r²SCAN", "program": "our DFT code", "energy_above_hull_meV_per_atom": 0, "magnetic_order": "none"}, "notes_on_the_results": {"notes": ["Within 1.5 eV of the Fermi level the density of states, per eV and atom and averaged over about 0.1 eV, is highest (0.95) at +1.35 eV. Within 1.5 eV of the Fermi level it is lowest (0.20) at −0.20 eV."]}, "run_times": {"this_property": ["Our DFT code, r²SCAN single point with density of states (9 atoms, 324 k-points, 2,304-point k-mesh for the density of states): 18 s on 16 vCPUs (AMD EPYC)."]}}